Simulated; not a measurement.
{"formula": "LaRhPd2Ga4", "space_group": "R-3m", "property": "plasma frequency and Fermi velocity", "method": {"name": "r²SCAN", "program": "The DFT code and BoltzTraP2 26.3.1", "known_error": "In our tests on 28 metals, its plasma frequencies missed the measured ones by 13% in the median and were mostly too high, most of all in the magnets Fe and FeSn, at 1.7 and 2.6 times the measured."}, "notes": ["BoltzTraP2 interpolated the bands from 169 irreducible k-points. The sums over the Fermi surface are at 300 K, without spin–orbit coupling. The plasma frequency is Drude's, unscreened. All electrons are taken to have one mean free path λ, which isn't calculated. Correlations that make electrons heavier are left out."], "values": {"plasma_frequency_eV": 4.37, "rms_fermi_velocity_1e5_m_per_s": 6.39, "resistivity_times_mean_free_path_1e-16_ohm_m2": 16.9, "lowest_plasma_frequency_eV": 2.66, "highest_plasma_frequency_eV": 5.01, "resistivity_times_mean_free_path_along_best_axis_1e-16_ohm_m2": 13.2, "resistivity_times_mean_free_path_along_worst_axis_1e-16_ohm_m2": 38.8}, "structure": {"cell": {"a": 4.254, "c": 27.322}, "sites": [["La", "3a", 0, 0, 0], ["Rh", "3b", 0, 0, 0.5], ["Pd", "6c", 0, 0, 0.2314], ["Ga", "6c", 0, 0, 0.134], ["Ga", "6c", 0, 0, 0.4045]], "relaxed_in": "r²SCAN", "starting_structure": "a calculated one from the Alexandria database"}, "ground_state": {"method": "r²SCAN", "program": "dft", "energy_above_hull_meV_per_atom": 71, "magnetic_order": "none"}, "notes_on_the_results": {"notes": ["The plasma frequency is 5.01 eV in the ab plane and 2.66 along c, with a root mean square of 4.37. On their own k-mesh, these sums have 0.32 states per eV and atom at the Fermi level.", "The resistivity times λ is 13.2 × 10⁻¹⁶ Ω m² in the ab plane and 38.8 along c, with a harmonic mean of 16.9."]}, "run_times": {"this_property": ["r²SCAN single point with band energies (8 atoms, 392 k-points, bands at 66 k-points): 15 s on 4 vCPUs (AMD EPYC).", "r²SCAN single point with band energies, 2 runs (8 atoms, 392 k-points): 6 s (bands at 169 k-points) and 10 s (bands at 320 k-points) on 16 vCPUs (AMD EPYC).", "BoltzTraP2, band interpolation and Boltzmann transport, 2 runs (8 atoms): 6 s (5 bands, 66 irreducible k-points) and 6 s (6 bands, 169 irreducible k-points) on 4 vCPUs (AMD EPYC).", "Together these used 6.1 vCPU-minutes."]}}